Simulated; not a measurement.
{"formula": "Tl6SI4", "space_group": "P4/mnc", "property": "a U for most anions' p and metals' d shells, and the gap", "method": {"name": "ACBN0, starting from the crystal as relaxed in r²SCAN+rVV10", "program": "Octopus 16.4; Quantum ESPRESSO 7.5", "run_in": "PBEsol+U by ACBN0", "as_run": ["Octopus calculated a U, less its J, for each shell below, from its own orbitals and occupations by ACBN0, self-consistently in PBEsol, without spin or spin–orbit coupling and with no atom moved."], "by_quantity": ["band gap: PBEsol with ACBN0's U's"], "in_general": "ACBN0 gives most anions' p shells and most metals' filled or filling d shells a U, from their Hartree–Fock energy, self-consistently in PBEsol without spin–orbit coupling. Its orbitals aren't orthogonalised, which can change gaps by 1 eV. A magnet starts from its ground state's order, and its orbitals' states aren't searched. On 67 crystals, four magnetic, our tests missed measured gaps by 0.5 eV on average, and by up to 2.4. Octopus calculates the U's and the bands, and Quantum ESPRESSO checks the gap with the same U's. Our own scripts read the gaps from them."}, "notes": ["Octopus calculated a U, less its J, for each shell below, from its own orbitals and occupations by ACBN0, self-consistently in PBEsol, without spin or spin–orbit coupling and with no atom moved.", "The band edges were sought on the k-mesh, and at the ground state's own edges and nearest valleys."], "structure": {"cell": {"a": 9.123, "c": 9.635}, "sites": [["Tl", "4e", 0, 0, 0.2999], ["Tl", "8h", 0.1086, 0.3106, 0], ["S", "2a", 0, 0, 0], ["I", "8g", 0.1623, 0.6623, 0.25]], "relaxed_in": "r²SCAN+rVV10", "starting_structure": "a measured one from the Crystallography Open Database"}, "values": {"band_gap_by_ACBN0_in_eV": 1.66, "mean_U_of_the_most_electronegative_anion's_p_shell_by_ACBN0_in_eV": 2.7}, "notes_on_the_results": {"notes": ["Hubbard U: Tl1 5d 13.91, Tl2 5d 13.91, I 5p 2.65 and S 3p 0.68 eV. No other shell gets one. A state counts towards a U by its share on that shell, so the U is smaller, often by half, where the shell's band mixes with another.", "Band gap: those U's give 1.66 eV (Quantum ESPRESSO, which checks it, gives 1.65 eV). It is direct. In plain PBEsol, on the same structure, the gap is 1.40 eV."]}, "run_times": {"this_calculation": ["Octopus, PBEsol ACBN0 self-consistent DFT+U ground state with a second run without U (22 atoms, 2×2×2 k-mesh, 54×54×58 real-space grid): 4.0 h on 32 vCPUs (Intel Xeon)."]}}